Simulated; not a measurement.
{"formula": "Mg5Rh2", "space_group": "P6_3/mmc", "property": "surface energy and work function", "of": {"face": "(0 0 0 1)", "termination": "half a plane of Mg, with 3 Mg at 0.51 Å beneath it as cut"}, "method": {"name": "r²SCAN on a slab", "program": "dft", "known_error": "In our r²SCAN tests, work functions were 0.2 eV too low on average and up to 0.7 (37 faces of 16 crystals), and five elements' mean surface energies within 21% of measurement; compounds' are untested."}, "notes": ["The surface stress is rough: in our test on one face of a metal, it went from 0.8 to 1.9 N/m with the mesh and the thickness.", "The cut leaves half of one plane on each side, and a face that ends in a whole plane can have very different values.", "The cut breaks 33.0 Mg–Mg (2.88 to 3.21 Å) and 14.2 Mg–Rh (2.69 to 2.71 Å) bonds per nm², for the two new faces together.", "The slab is bare and stoichiometric. A learned potential (PET-OMat) chose its cut and starting positions, from which r²SCAN relaxed it. A reconstruction may have been missed, and no other thickness was tried."], "values": {"surface_energy_J_per_m2": 0.94, "work_function_eV": 3.41, "tensile_surface_stress_averaged_over_directions_N_per_m": 1.8, "outer_atoms_move_out_from_slab_middle_A": {"Mg": -0.11}}, "structure": {"cell": {"a": 8.567, "c": 7.968}, "sites": [["Mg", "2a", 0, 0, 0], ["Mg", "6h", 0.5405, 0.081, 0.25], ["Mg", "12k", 0.1911, 0.3822, 0.0643], ["Rh", "2c", "1/3", "2/3", 0.25], ["Rh", "6h", 0.8782, 0.7564, 0.25]], "relaxed_in": "r²SCAN", "starting_structure": "a measured one from the Crystallography Open Database", "slab": {"atoms": 112, "thickness_A": 15.9, "surface_cell": {"a": 8.57, "b": 14.84, "gamma": 90.0}}}, "ground_state": {"method": "r²SCAN", "program": "dft", "energy_above_hull_meV_per_atom": 10, "magnetic_order": "none"}, "notes_on_the_results": {"notes": ["Another cut of this face gives 0.96 J/m², as the mean of its two sides."]}, "run_times": {"this_property": ["The learned potential PET-OMat, first guess at the structure, which DFT may not use (28 atoms): 10 s on 4 vCPUs (AMD EPYC).", "The learned potential PET-OMat, screening and relaxations of candidate slabs, 4 runs: from 2.6 min (at most 112 atoms, 1 face) to 6.1 min (at most 112 atoms, 10 faces) on 16 vCPUs (AMD EPYC), summing to 15 min.", "r²SCAN relaxation in a fixed cell, 6 runs (cell with vacuum): from 47 s (56 atoms, 25 k-points, 5 steps) to 2.9 min (112 atoms, 12 k-points, 4 steps) on 16 vCPUs (AMD EPYC), summing to 10 min.", "r²SCAN single point, 12 runs: from 22 s (28 atoms, 441 k-points) to 3.5 min (56 atoms, 240 k-points) on 16 vCPUs (AMD EPYC), summing to 23 min.", "Together these used 13 vCPU-hours.", "These runs were for 6 cuts of its faces together."]}}